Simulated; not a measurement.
{"formula": "Ni3Pd", "space_group": "Pm-3m", "property": "electric field gradients and quadrupole couplings", "method": {"name": "r²SCAN", "program": "our DFT code", "known_error": "In our tests on 74 crystals, none a known magnet or with a U, 83 quadrupole couplings lay typically 10% from the measured ones, but small ones can be far off, and in four salts with nearly degenerate d orbitals Fe's Mössbauer splittings were mostly 1.6 to 3 times too large."}, "notes": ["The gradients are for atoms at rest. Vzz is the tensor's principal value of largest size. A coupling is the size of eQVzz/h, for the isotope's tabulated quadrupole moment Q (Stone, IAEA, INDC(NDS)-0833, 2021).", "The gradient at Ni is less sure than the known error says. In our repeats of gradients over 0.3 × 10²¹ V/m² that passed our other checks, our DFT code's and VASP's sizes differed by over a quarter at 17 of 48 sites of Ni and 12 of 44 of Ir, against 4% of all others.", "The gradients are those of the magnetic state, whose order, uneven filling of the orbitals or slight distortion can give a site a gradient or an asymmetry that the structure's symmetry forbids. Where it makes a site's atoms differ, the largest is given. An NQR line leaves out the hyperfine field of that order, which would split it.", "The remaining notes are on the crystal's structure and ground state.", "r²SCAN can give a metal moments that are too large, or that the real one lacks, and can choose the wrong order."], "values": {"sites": {"Ni": {"Vzz_1e21_V_per_m2": -0.2, "asymmetry": 0.0, "Vzz_axis": "along ⟨100⟩", "isotope": "61Ni", "quadrupole_coupling_size_MHz": 0.775, "highest_NQR_line_MHz": 0.387}, "Pd": {"Vzz_1e21_V_per_m2": 0.0}}}, "structure": {"cell": {"a": 3.608}, "sites": [["Ni", "3c", 0, 0.5, 0.5], ["Pd", "1a", 0, 0, 0]], "relaxed_in": "r²SCAN", "starting_structure": "a calculated one from the Alexandria database"}, "ground_state": {"method": "r²SCAN", "program": "our DFT code", "energy_above_hull_meV_per_atom": 44, "magnetic_order": "ferromagnetic"}, "notes_on_the_results": {"notes": ["Among the atoms of Ni, Vzz lies along 3 different directions.", "By Löwdin's projections, Ni's d orbitals hold 8.78 electrons, and dxy + dx²−y² − (dxz + dyz)/2 − dz² is −0.05, with z along the axis of Vzz. These counts move charge from anions to cations, so they compare only between sites with like neighbours, and to about 0.03 electron. A positive imbalance makes Vzz more positive, but uneven p orbitals, which aren't counted, often outweigh it."]}, "run_times": {"this_property": ["Our DFT code, r²SCAN single point with electric field gradients (4 atoms, 21,296 k-points, spin-polarised): 41 s on 16 vCPUs (AMD EPYC).", "Our DFT code, r²SCAN single point with electric field gradients (4 atoms, 8,788 k-points, spin-polarised): 73 s on 4 vCPUs (AMD EPYC).", "Our DFT code, r²SCAN single point (4 atoms, 4,394 k-points, spin-polarised): 49 s on 4 vCPUs (AMD EPYC).", "Together these used 19 vCPU-minutes."]}}